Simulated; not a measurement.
{"formula": "YbIn2", "space_group": "P6_3/mmc", "property": "plasma frequency and Fermi velocity", "method": {"name": "r²SCAN", "program": "The DFT code and BoltzTraP2 26.3.1", "known_error": "In our tests on 28 metals, its plasma frequencies missed the measured ones by 13% in the median and were mostly too high, most of all in the magnets Fe and FeSn, at 1.7 and 2.6 times the measured."}, "notes": ["BoltzTraP2 interpolated the bands from 120 irreducible k-points. The sums over the Fermi surface are at 300 K, without spin–orbit coupling. The plasma frequency is Drude's, unscreened. All electrons are taken to have one mean free path λ, which isn't calculated. Correlations that make electrons heavier are left out.", "The remaining notes are on the crystal's structure and ground state.", "r²SCAN binds trivalent Yb too weakly, by about 0.6 eV for each Yb atom beyond its usual error, and divalent YbCl₂ by 0.4, in our tests against measurement. It also puts Yb's filled 4f levels too high, which narrows the gap of a compound of divalent Yb or closes it."], "caution": "The crystal's structure or ground state is in some doubt; see the notes after the results.", "structure": {"cell": {"a": 4.891, "c": 7.58}, "sites": [["Yb", "2b", 0, 0, 0.25], ["In", "4f", "1/3", "2/3", 0.046]], "relaxed_in": "r²SCAN", "starting_structure": "a calculated one from the Materials Project"}, "values": {"plasma_frequency_eV": 2.42, "rms_fermi_velocity_1e5_m_per_s": 4.51, "resistivity_times_mean_free_path_1e-16_ohm_m2": 40.2, "lowest_plasma_frequency_eV": 1.74, "highest_plasma_frequency_eV": 2.7, "resistivity_times_mean_free_path_along_best_axis_1e-16_ohm_m2": 33.4, "resistivity_times_mean_free_path_along_worst_axis_1e-16_ohm_m2": 68.0}, "ground_state": {"method": "r²SCAN", "program": "dft", "energy_above_hull_meV_per_atom": 0, "magnetic_order": "none"}, "notes_on_the_results": {"notes": ["The plasma frequency is 2.70 eV in the ab plane and 1.74 along c, with a root mean square of 2.42. On their own k-mesh, these sums have 0.29 states per eV and atom at the Fermi level.", "The resistivity times λ is 33.4 × 10⁻¹⁶ Ω m² in the ab plane and 68.0 along c, with a harmonic mean of 40.2.", "The remaining notes are on the crystal's structure and ground state.", "Learned potentials relaxed some other structures of this formula and put them higher, and DFT didn't calculate them, so one may still be lower.", "Spin–orbit coupling takes the ground state's density of states at the Fermi level from 0.31 to 1.76 per eV per atom. So large a change may come from a sharp peak, and is then unreliable."]}, "run_times": {"this_property": ["r²SCAN single point with band energies, 2 runs (6 atoms, 384 k-points): 17 s (bands at 56 k-points) and 23 s (bands at 120 k-points) on 4 vCPUs (AMD EPYC).", "r²SCAN single point with band energies (6 atoms, 384 k-points, bands at 320 k-points): 11 s on 16 vCPUs (AMD EPYC).", "BoltzTraP2, band interpolation and Boltzmann transport, 2 runs (6 atoms, 17 bands): 21 s (120 irreducible k-points) and 32 s (56 irreducible k-points) on 4 vCPUs (AMD EPYC).", "Together these used 9.1 vCPU-minutes."]}}